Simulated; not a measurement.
{"formula": "SrFe2Ga9", "space_group": "P6/mmm", "property": "electric field gradients and quadrupole couplings", "method": {"name": "r²SCAN", "program": "dft", "known_error": "In our tests on 74 crystals, none a known magnet or with a U, 83 quadrupole couplings lay typically 10% from the measured ones, but small ones can be far off, and in four salts with nearly degenerate d orbitals Fe's Mössbauer splittings were mostly 1.6 to 3 times too large."}, "notes": ["The gradients are for atoms at rest. Vzz is the tensor's principal value of largest size. A coupling is the size of eQVzz/h, for the isotope's tabulated quadrupole moment Q (Stone, IAEA, INDC(NDS)-0833, 2021). A site's number counts its element's sites in the structure's order.", "The gradients are those of the magnetic state, whose order, uneven filling of the orbitals or slight distortion can give a site a gradient or an asymmetry that the structure's symmetry forbids. Where it makes a site's atoms differ, the largest is given. An NQR line leaves out the hyperfine field of that order, which would split it.", "The remaining notes are on the crystal's structure and ground state.", "r²SCAN puts the magnetic metals Cr, Fe and Co too low in energy beside many of their compounds, so one that has been made can seem unstable, most of all where that element is among its competing phases.", "r²SCAN can give a metal moments that are too large, or that the real one lacks, and can choose the wrong order."], "caution": "Some of these results are doubtful; see the notes after them.", "values": {"sites": {"Sr": {"Vzz_1e21_V_per_m2": -0.66, "asymmetry": 0.0, "isotope": "87Sr", "quadrupole_coupling_size_MHz": 4.88, "highest_NQR_line_MHz": 0.814}, "Fe": {"Vzz_1e21_V_per_m2": 6.4, "asymmetry": 0.0}, "Ga1": {"Vzz_1e21_V_per_m2": -17.8, "asymmetry": 0.2, "Vzz_axis": "at right angles to c (towards a neighbouring Fe)", "isotope": "69Ga", "quadrupole_coupling_size_MHz": 73.6, "highest_NQR_line_MHz": 37.0}, "Ga2": {"Vzz_1e21_V_per_m2": 3.37, "asymmetry": 0.2, "Vzz_axis": "at right angles to c", "isotope": "69Ga", "quadrupole_coupling_size_MHz": 13.9, "highest_NQR_line_MHz": 7.02}}}, "structure": {"cell": {"a": 7.976, "c": 3.759}, "sites": [["Sr", "1a", 0, 0, 0], ["Fe", "2c", "1/3", "2/3", 0], ["Ga", "3f", 0.5, 0, 0], ["Ga", "6m", 0.2062, 0.4124, 0.5]], "relaxed_in": "r²SCAN", "starting_structure": "a calculated one from the Alexandria database"}, "ground_state": {"method": "r²SCAN", "program": "dft", "energy_above_hull_meV_per_atom": 53, "magnetic_order": "antiferromagnetic"}, "notes_on_the_results": {"notes": ["By Löwdin's projections, Ga1's p orbital along the axis of Vzz holds 0.88 electrons, and the two across it 0.60 each on average; Ga2's p orbital along the axis of Vzz holds 0.65 electrons, and the two across it 0.73 each on average. These counts move charge from anions to cations, so they compare only between sites with like neighbours, and to about 0.03 electron. In our tests such counts followed large changes of a gradient, but not always those of about 10%.", "At Sr and Fe, a coarser mesh of k-points may change the gradient by up to a quarter, or by 0.04 × 10²¹ V/m² where it is small."]}, "run_times": {"this_property": ["r²SCAN single point with electric field gradients, 2 runs (12 atoms, spin-polarised): 43 s (637 k-points) and 62 s (1,088 k-points) on 16 vCPUs (AMD EPYC).", "r²SCAN single point (12 atoms, 637 k-points, spin-polarised): 50 s on 16 vCPUs (AMD EPYC).", "Together these used 41 vCPU-minutes."]}}